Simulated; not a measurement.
{"formula": "Na2InSn2Cl7", "space_group": "Imm2", "property": "spin–orbit splittings at the band edges", "method": {"name": "r²SCAN with spin–orbit coupling", "program": "our DFT code", "known_error": "In our tests on 11 semiconductors with no atom heavier than tellurium, r²SCAN's split-off energies were typically 5% under the measured ones (in Carrier and Wei, arXiv:cond-mat/0403409), while its gaps are usually too narrow, and its spin splittings have had only one test against measurement (Sakano et al., arXiv:1205.3005)."}, "notes": ["The bands, and so the gap, were made self-consistent with spin–orbit coupling, with no atom moved.", "Coordinates of k are in the reciprocal axes of the conventional cell.", "The remaining notes are on the crystal's structure and ground state.", "The gap of a halide in r²SCAN+rVV10 is typically 25 to 35% too narrow, by our tests."], "structure": {"cell": {"a": 5.61, "b": 22.382, "c": 5.658}, "sites": [["Na", "4d", 0, 0.2436, 0], ["In", "2a", 0, 0, 0.3796], ["Sn", "4d", 0, 0.3797, 0.5129], ["Cl", "2b", 0, 0.5, 0.6512], ["Cl", "4d", 0, 0.1149, 0.0402], ["Cl", "4d", 0, 0.2552, 0.4981], ["Cl", "4d", 0, 0.3661, 0.9598]], "relaxed_in": "r²SCAN+rVV10", "starting_structure": "a calculated one from the Alexandria database"}, "values": {"r²SCAN_gap_without_the_coupling_eV": 2.3, "r²SCAN_gap_with_the_coupling_eV": 2.2, "valence_top_at": "near k = (0.49, 0.47, 0.5)", "conduction_bottom_at": "near k = (0.49, 0.47, 0.5)", "valence_spin_splitting_meV": 9, "valence_spin_splitting_coefficient_α_eV_Å": 0.38, "conduction_spin_splitting_meV": 55}, "ground_state": {"method": "r²SCAN+rVV10", "program": "our DFT code", "energy_above_hull_meV_per_atom": 78, "magnetic_order": "none"}, "repeats": [{"of": "a study of the band edges with spin–orbit coupling", "report": ["VASP calculated the crystal again in r²SCAN with spin–orbit coupling, self-consistently and with no atom moved. VASP's levels were taken at the k-points of our DFT code's edges. The bands without the coupling are our DFT code's, and so is the finding of which levels have opposed spins.", "Band gap with the coupling: 2.23 eV, direct, at a point near k = (0.49, 0.47, 0.5). Here k is in the reciprocal axes of the conventional cell.", "Without the coupling, neither edge is a threefold level that lies clear of the other bands, so no split-off energy is given.", "Spins at the valence edge: the band's two branches lie 8.5 meV apart. The edge lies 0.133 Å⁻¹ from the zone-boundary point k = (0.5, 0, 0.5), where time reversal makes them meet, and 2.9 meV higher than the band there. Near that point they part by 2αk, with a linear coefficient α of 0.37 eV Å along [1 0 0] and next to nothing across it. The edge was found in a direction in which α is under 0.05 eV Å.", "Spins at the conduction edge: the band's two branches lie 54 meV apart. The edge is a valley away from the k-points at which time reversal makes them meet, so it has no linear coefficient."]}], "notes_on_the_results": {"notes": ["Without the coupling, neither edge is a threefold level that lies clear of the other bands, so no split-off energy is given.", "Spins at the valence edge: the band's two branches lie 8.8 meV apart. The edge lies 0.133 Å⁻¹ from the zone-boundary point k = (0.5, 0, 0.5), where time reversal makes them meet, and 3.1 meV higher than the band there. Near that point they part by 2αk, with a linear coefficient α of 0.38 eV Å along [1 0 0] and next to nothing across it. The edge was found in a direction in which α is under 0.05 eV Å. The spins keep mostly to one axis, along [0 1 0]. Their component along it makes up 100% of their squared length, with each direction of k weighted by its splitting squared. Rashba's pattern makes up 49% of the spins' squared length, with the same weights.", "Spins at the conduction edge: the band's two branches lie 55 meV apart, with their spins along [0 0 1]. The edge is a valley away from the k-points at which time reversal makes them meet, so it has no linear coefficient. Of such points the band comes nearest to the edge at the zone-boundary point k = (0.5, 0, 0.5), 32 meV higher, near which its branches part by 2αk, with α of 1.06 eV Å along [1 0 0], 0.32 along [0 1 0], and next to nothing at right angles to both."]}, "run_times": {"this_property": ["Our DFT code, r²SCAN single point, 2 runs (12 atoms): 11 s (25 k-points) and 28 s (147 k-points) on 4 vCPUs (Intel Xeon).", "Our DFT code, r²SCAN single point with band energies (12 atoms, 25 k-points, bands at 53 k-points): 12 s on 16 vCPUs (Intel Xeon).", "Our DFT code, r²SCAN single point with band energies, 2 runs (12 atoms, 25 k-points): 16 s (bands at 9 k-points) and 18 s (bands at 11 k-points) on 4 vCPUs (Intel Xeon).", "Our DFT code, r²SCAN+SOC single point with band energies (12 atoms, 25 k-points, with a search for the band edges over many further k-points): 56 s on 16 vCPUs (Intel Xeon).", "Together these used 23 vCPU-minutes."]}}